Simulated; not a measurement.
{"series": "Ions by the loss of H from SiHₙ(NSi2H6), in the gas", "what_changes": "the number of H ligands, n", "about": "These values are gathered from the members' own records, and the series may have further members that aren't given here. A pair of members is compared in the methods that have both. The methods disagree on it if two put it in opposite orders, each by more than any stated margin, and it's otherwise too close to tell if one is within that margin. Signs are counted likewise. A percentage is null where the mean size is within the margin. Agreement between methods doesn't show that they're right.", "quantities": [{"quantity": "the threshold at 0 K of dissociative attachment, with the electron on what is lost, in eV", "methods_and_checks": ["A threshold is the least energy that an electron has to bring for the parts at rest, with no barrier or resonance calculated, and a negative one means that the step gives out energy. Single points in PySCF, in a triple-zeta basis with diffuse functions (quadruple zeta for CCSD(T)), on ωB97X-D3(BJ) structures, with a shared spin–orbit shift and, unless the value is vertical, zero-point energy. A member may never have been made. Each ion has the lowest form that any start reached. Other isomers weren't searched for, and may lie lower. Thresholds of attachment aren't checked against measurements."], "members": [{"member": "e⁻ + SiH(NSi2H6) → Si(NSi2H6) + H⁻", "ωB97M-V": 2.48, "PBE0-D3(BJ)": 2.45, "r²SCAN-D4": 2.37, "B2GP-PLYP-D3(BJ)": 2.6, "CCSD(T)": 2.48}, {"member": "e⁻ + SiH2(NSi2H6) → SiH(NSi2H6) + H⁻", "ωB97M-V": 1.43, "PBE0-D3(BJ)": 1.81, "r²SCAN-D4": 1.87, "B2GP-PLYP-D3(BJ)": 1.8, "CCSD(T)": 1.58}, {"member": "e⁻ + SiH3(NSi2H6) → SiH2(NSi2H6) + H⁻", "ωB97M-V": 3.13, "PBE0-D3(BJ)": 3.09, "r²SCAN-D4": 3.0, "B2GP-PLYP-D3(BJ)": 3.28, "CCSD(T)": 3.16}], "agreement": {"margin": 0.05, "all methods": {"on_each_member's_sign": {"agree": 3, "disagree": 0}, "on_each_pair's_order": {"agree": 3, "disagree": 0}}, "PBE0-D3(BJ) against ωB97M-V": {"on_each_member's_sign": {"agree": 3, "disagree": 0}, "on_each_pair's_order": {"agree": 3, "disagree": 0}, "mean_difference": 0.103, "mean_absolute_difference_as_percent_of_the_mean_size": 6.4, "mean_absolute_difference_in_changes_between_members_as_percent_of_their_mean_size": 24.7}, "r²SCAN-D4 against ωB97M-V": {"on_each_member's_sign": {"agree": 3, "disagree": 0}, "on_each_pair's_order": {"agree": 3, "disagree": 0}, "mean_difference": 0.0667, "mean_absolute_difference_as_percent_of_the_mean_size": 9.7, "mean_absolute_difference_in_changes_between_members_as_percent_of_their_mean_size": 33.5}, "B2GP-PLYP-D3(BJ) against ωB97M-V": {"on_each_member's_sign": {"agree": 3, "disagree": 0}, "on_each_pair's_order": {"agree": 3, "disagree": 0}, "mean_difference": 0.213, "mean_absolute_difference_as_percent_of_the_mean_size": 9.1, "mean_absolute_difference_in_changes_between_members_as_percent_of_their_mean_size": 14.7}, "CCSD(T) against ωB97M-V": {"on_each_member's_sign": {"agree": 3, "disagree": 0}, "on_each_pair's_order": {"agree": 3, "disagree": 0}, "mean_difference": 0.06, "mean_absolute_difference_as_percent_of_the_mean_size": 2.6, "mean_absolute_difference_in_changes_between_members_as_percent_of_their_mean_size": 8.8}}}, {"quantity": "the threshold at 0 K of dissociative ionisation, in eV", "methods_and_checks": ["A threshold is the least energy that an electron has to bring for the parts at rest, with no barrier or resonance calculated, and a negative one means that the step gives out energy. Single points in PySCF, in a triple-zeta basis with diffuse functions (quadruple zeta for CCSD(T)), on ωB97X-D3(BJ) structures, with a shared spin–orbit shift and, unless the value is vertical, zero-point energy. A member may never have been made. Each ion has the lowest form that any start reached. Other isomers weren't searched for, and may lie lower. The check that follows covers only the members that are marked as within it. On 16 measured thresholds of dissociative ionisation (of halomethanes, three hydrides and three carbonyls), ωB97M-V is off by a mean of 0.25 eV (2.1%), which passes the limit of 3% that was set beforehand, as do its trends."], "members": [{"member": "e⁻ + SiH(NSi2H6) → Si(NSi2H6)⁺ + H + 2 e⁻", "ωB97M-V": 9.39, "PBE0-D3(BJ)": 9.47, "r²SCAN-D4": 9.54, "B2GP-PLYP-D3(BJ)": 9.36, "CCSD(T)": 9.52}, {"member": "e⁻ + SiH2(NSi2H6) → SiH(NSi2H6)⁺ + H + 2 e⁻", "ωB97M-V": 10.36, "PBE0-D3(BJ)": 10.38, "r²SCAN-D4": 10.46, "B2GP-PLYP-D3(BJ)": 10.3, "CCSD(T)": 10.47}, {"member": "e⁻ + SiH3(NSi2H6) → SiH2(NSi2H6)⁺ + H + 2 e⁻", "ωB97M-V": 10.4, "PBE0-D3(BJ)": 10.37, "r²SCAN-D4": 10.46, "B2GP-PLYP-D3(BJ)": 10.31, "CCSD(T)": 10.46}], "agreement": {"margin": 0.05, "all methods": {"on_each_member's_sign": {"agree": 3, "disagree": 0}, "on_each_pair's_order": {"agree": 2, "disagree": 0, "too_close_to_tell": 1}}, "PBE0-D3(BJ) against ωB97M-V": {"on_each_member's_sign": {"agree": 3, "disagree": 0}, "on_each_pair's_order": {"agree": 2, "disagree": 0, "too_close_to_tell": 1}, "mean_difference": 0.0233, "mean_absolute_difference_as_percent_of_the_mean_size": 0.4, "mean_absolute_difference_in_changes_between_members_as_percent_of_their_mean_size": 10.9}, "r²SCAN-D4 against ωB97M-V": {"on_each_member's_sign": {"agree": 3, "disagree": 0}, "on_each_pair's_order": {"agree": 2, "disagree": 0, "too_close_to_tell": 1}, "mean_difference": 0.103, "mean_absolute_difference_as_percent_of_the_mean_size": 1.0, "mean_absolute_difference_in_changes_between_members_as_percent_of_their_mean_size": 8.9}, "B2GP-PLYP-D3(BJ) against ωB97M-V": {"on_each_member's_sign": {"agree": 3, "disagree": 0}, "on_each_pair's_order": {"agree": 2, "disagree": 0, "too_close_to_tell": 1}, "mean_difference": -0.06, "mean_absolute_difference_as_percent_of_the_mean_size": 0.6, "mean_absolute_difference_in_changes_between_members_as_percent_of_their_mean_size": 5.9}, "CCSD(T) against ωB97M-V": {"on_each_member's_sign": {"agree": 3, "disagree": 0}, "on_each_pair's_order": {"agree": 2, "disagree": 0, "too_close_to_tell": 1}, "mean_difference": 0.1, "mean_absolute_difference_as_percent_of_the_mean_size": 1.0, "mean_absolute_difference_in_changes_between_members_as_percent_of_their_mean_size": 6.9}}}, {"quantity": "the threshold at 0 K of dissociative attachment, with the electron on what remains, in eV", "methods_and_checks": ["A threshold is the least energy that an electron has to bring for the parts at rest, with no barrier or resonance calculated, and a negative one means that the step gives out energy. Single points in PySCF, in a triple-zeta basis with diffuse functions (quadruple zeta for CCSD(T)), on ωB97X-D3(BJ) structures, with a shared spin–orbit shift and, unless the value is vertical, zero-point energy. A member may never have been made. Each ion has the lowest form that any start reached. Other isomers weren't searched for, and may lie lower. Thresholds of attachment aren't checked against measurements."], "members": [{"member": "e⁻ + SiH(NSi2H6) → Si(NSi2H6)⁻ + H", "ωB97M-V": 2.46, "PBE0-D3(BJ)": 2.05, "r²SCAN-D4": 1.97, "B2GP-PLYP-D3(BJ)": 2.3, "CCSD(T)": 2.29}, {"member": "e⁻ + SiH2(NSi2H6) → SiH(NSi2H6)⁻ + H", "ωB97M-V": 1.48, "PBE0-D3(BJ)": 1.45, "r²SCAN-D4": 1.5, "B2GP-PLYP-D3(BJ)": 1.58, "CCSD(T)": 1.5}, {"member": "e⁻ + SiH3(NSi2H6) → SiH2(NSi2H6)⁻ + H", "ωB97M-V": 2.09, "PBE0-D3(BJ)": 2.03, "r²SCAN-D4": 2.07, "B2GP-PLYP-D3(BJ)": 2.2, "CCSD(T)": 2.14}], "agreement": {"margin": 0.05, "all methods": {"on_each_member's_sign": {"agree": 3, "disagree": 0}, "on_each_pair's_order": {"agree": 2, "disagree": 1}}, "PBE0-D3(BJ) against ωB97M-V": {"on_each_member's_sign": {"agree": 3, "disagree": 0}, "on_each_pair's_order": {"agree": 2, "disagree": 0, "too_close_to_tell": 1}, "mean_difference": -0.167, "mean_absolute_difference_as_percent_of_the_mean_size": 8.3, "mean_absolute_difference_in_changes_between_members_as_percent_of_their_mean_size": 38.8}, "r²SCAN-D4 against ωB97M-V": {"on_each_member's_sign": {"agree": 3, "disagree": 0}, "on_each_pair's_order": {"agree": 2, "disagree": 1}, "mean_difference": -0.163, "mean_absolute_difference_as_percent_of_the_mean_size": 8.8, "mean_absolute_difference_in_changes_between_members_as_percent_of_their_mean_size": 52.0}, "B2GP-PLYP-D3(BJ) against ωB97M-V": {"on_each_member's_sign": {"agree": 3, "disagree": 0}, "on_each_pair's_order": {"agree": 3, "disagree": 0}, "mean_difference": 0.0167, "mean_absolute_difference_as_percent_of_the_mean_size": 6.1, "mean_absolute_difference_in_changes_between_members_as_percent_of_their_mean_size": 27.6}, "CCSD(T) against ωB97M-V": {"on_each_member's_sign": {"agree": 3, "disagree": 0}, "on_each_pair's_order": {"agree": 3, "disagree": 0}, "mean_difference": -0.0333, "mean_absolute_difference_as_percent_of_the_mean_size": 4.0, "mean_absolute_difference_in_changes_between_members_as_percent_of_their_mean_size": 22.4}}}]}